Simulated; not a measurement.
{"formula": "EuTc2O8", "space_group": "P-3m1", "property": "band gap", "method": {"name": "HSE06, without phonons or spin–orbit coupling", "program": "our DFT code", "known_error": "In our tests on three rock-salt chalcogenides of divalent europium, HSE06's gap was 1 to 1.5 eV narrower than the measured one, and we have no test on its other compounds."}, "notes": ["With divalent europium this gap depends on the code: VASP's is usually about 0.3 eV narrower than our DFT code's.", "HSE06 with spin–orbit coupling isn't set up here for magnets.", "The remaining notes are on the crystal's structure and ground state.", "r²SCAN can make the volume of a compound of divalent Eu 5% too small."], "caution": "The crystal's structure or ground state is in some doubt; see the notes after the results.", "structure": {"cell": {"a": 6.366, "c": 4.9}, "sites": [["Eu", "1a", 0, 0, 0], ["Tc", "2d", "1/3", "2/3", 0.3637], ["O", "2d", "1/3", "2/3", 0.7095], ["O", "6i", 0.1841, 0.8159, 0.2555]], "relaxed_in": "r²SCAN+rVV10", "starting_structure": "a guess, made by putting other elements into another crystal's structure, and relaxing or resizing it with learned potentials"}, "values": {"band_gap_eV": 0.45, "gap_type": "direct", "valence_top_at": "A", "conduction_bottom_at": "A", "least_direct_gap_eV": 0.45, "band_gap_with_spin_orbit_eV": null}, "ground_state": {"method": "r²SCAN+rVV10", "program": "our DFT code", "energy_above_hull_meV_per_atom": 6, "band_gap_eV": 0.0, "magnetic_order": "ferromagnetic", "kind_of_order_is_decided_in_this_method": false}, "notes_on_the_results": {"notes": ["Both edges belong to the majority spin.", "The remaining notes are on the crystal's structure and ground state.", "The crystal's relaxation moved far from the starting structure.", "The magnetic order is undecided, since the lowest states are too close to rank with confidence.", "r²SCAN puts europium's filled 4f states too high, which often closes a gap, and then makes its magnetic order unreliable. In that functional the crystal's electrons nearly fill whole bands, so the real one may well be a semiconductor.", "r²SCAN+rVV10 can choose the wrong magnetic order in a metal."]}, "run_times": {"this_property": ["Our DFT code, HSE06 single point with band energies, 3 runs (11 atoms, 150 k-points, spin-polarised): from 3.2 min to 4.2 min (both of those: bands at 6 k-points) on 16 vCPUs, summing to 12 min.", "Our DFT code, PBEsol+U single point (11 atoms, 18 k-points, spin-polarised): 7 s on 4 vCPUs (AMD EPYC).", "Our DFT code, PBEsol+U search for the lowest filling of the orbitals (11 atoms, 18 k-points, spin-polarised, light settings): 45 s on 4 vCPUs (AMD EPYC).", "Our DFT code, PBEsol+U single point (11 atoms, 18 k-points, spin-polarised): 6 s on 4 vCPUs (AMD EPYC).", "Together these used 3.2 vCPU-hours."]}}